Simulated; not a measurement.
{"formula": "K4Sr(CN2)3", "space_group": "Im-3m", "property": "band gap", "method": {"name": "HSE06, without phonons or spin–orbit coupling, but for the values that name the coupling", "program": "dft", "known_error": "In our tests on crystals other than halides to which it gave 4 to 6 eV, HSE06 missed 14 measured band gaps by 0.4 eV on average, nearly always too narrow, and 28 edges of absorption by as much, either way."}, "values": {"band_gap_eV": 4.75, "gap_type": "indirect", "valence_top_at": "H", "conduction_bottom_at": "Γ", "least_direct_gap_eV": 5.1, "least_direct_gap_at": "Γ", "band_gap_with_spin_orbit_eV": 4.74}, "structure": {"cell": {"a": 7.778}, "sites": [["K", "8c", 0.25, 0.25, 0.25], ["Sr", "2a", 0, 0, 0], ["C", "6b", 0, 0.5, 0.5], ["N", "12e", 0.3411, 0, 0]], "relaxed_in": "r²SCAN", "starting_structure": "a calculated one, made by putting other elements into a structure from the Materials Project or the Crystallography Open Database and relaxing it with the learned potential PET-OMat"}, "ground_state": {"method": "r²SCAN", "program": "dft", "energy_above_hull_meV_per_atom": 5, "band_gap_eV": 3.95, "magnetic_order": "none"}, "notes_on_the_results": {"notes": ["The gap with spin–orbit coupling is HSE06's, less the 0.01 eV that the coupling takes from the gap in r²SCAN on this structure."]}, "run_times": {"this_property": ["HSE06 single point with band energies (14 atoms, 3×3×3 k-mesh, bands at 3 k-points): 5 s on 16 vCPUs (AMD EPYC).", "r²SCAN+SOC single point with band energies (14 atoms, 32 k-points, with a search for the band edges over many further k-points): 8 s on 16 vCPUs (Intel Xeon).", "Together these used 3.5 vCPU-minutes.", "Of these, the runs added for a study of the band edges with spin–orbit coupling (methods run: r²SCAN+SOC) used 2.1 vCPU-minutes.", "A calculation may also rest on runs that weren't added for it."]}}